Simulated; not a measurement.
{"material": "amorphous SiO₂/largely crystalline HfO₂ with an oxide layer of 50% Ge and 50% Ho", "family": "dipole layers between amorphous silica and largely crystalline hafnia", "design": {"dopant": "Ho", "codopant": "Ge", "share": 50}, "added_cations_1e14_per_cm2": {"Ge": 3.63, "Ho": 3.63}, "method": "Learned potentials made this structure. NEP89 quenched the two films, and PET-MAD relaxed them, and then, with every mass set to 25 u, melted the middle of the stack at 5000 K, held it at 3200 K for 4.5 ps, cooled it to 1400 K in 9 ps and then to 100 K, and relaxed it. r²SCAN in our DFT code at 500 eV (PAW, Γ point, dipole correction) then relaxed it for up to 12 steps, towards 0.12 eV/Å. Atoms tagged 0 stayed where the potentials put them, and those tagged 2 moved as one body. The undoped stacks' and crystalline oxides' values were calculated beforehand in our DFT code, with the same PAW files. A threshold shift is the vacuum step of a blank, which is the same stack with a layer of HfO₂, less this stack's. The learned potential is poor for open 4f shells, so it melted Y in place of Ho, and only the DFT relaxation tells the two apart. There Ho is trivalent, with its 4f electrons held in the core, so their levels are left out of the gap.", "check_against_measurements": "This method missed its check: for six elements, differences between mean shifts were 0.32 V off, where 0.25 was allowed and predicting no change gives 0.44. That supports a large change's direction, and not its size. The other quantities are unchecked. No measured shift was compared for Ge. No measured shift was compared for Ho.", "limits": "There is no silicon channel, gate metal or fixed charge, and the layer was put at the interface by hand. The potentials have no explicit long-range electrostatics. PET-MAD's energies favour large dipoles more than r²SCAN's do, so it probably exaggerates differences between layers. The slab's free faces can set its gap. The melt's height is fixed by an assumed volume for each oxide, which the added thickness mostly repeats.", "note": "This is one small glass. Its step scatters from glass to glass by 0.6 to 1.2 V, depending on the layer, so only the mean of many is a prediction. A state's shares are as our DFT code divides it among the atoms, and another division would give other shares.", "caution": "Some of these results are doubtful; see the notes after them.", "zero_of_the_shifts": "The blank only adds HfO₂ to HfO₂, which should shift nothing, yet its vacuum step lies 0.26 ± 0.05 V from that of the stack with no layer, for an unknown cause. So the zero of these shifts is unsure by about that much, and those from the blank were mostly more negative than the measured ones. This layer's mean shift is negative from the blank and positive from the stack with no layer, so the calculation doesn't show which way it moves a threshold.", "threshold_shift_of_all_cells_V": {"mean": -0.225, "standard_error": 0.069, "cells": 126, "mean_from_the_stack_with_no_layer": 0.033}, "r2SCAN": {"vacuum_step_hafnia_less_silica_eV": -1.541, "slab_gap_eV": 4.376, "highest_filled_state_shares": {"Si": 0.0, "O": 0.94, "Hf": 0.05, "Ge": 0.0, "Ho": 0.01}, "lowest_empty_state_shares": {"Si": 0.02, "O": 0.52, "Hf": 0.33, "Ge": 0.11, "Ho": 0.02}, "threshold_shift_V": -0.153, "largest_force_left_eV_per_angstrom": 0.082, "dopants": {"Ge": {"effective_coordination_number": 4.16, "oxygen_bond_angstrom": 1.763, "share_of_its_oxygens_on_Si": 0.36, "share_of_its_oxygens_on_Hf": 0.36}, "Ho": {"effective_coordination_number": 5.54, "oxygen_bond_angstrom": 2.252, "share_of_its_oxygens_on_Si": 0.24, "share_of_its_oxygens_on_Hf": 0.71}}, "Si_O_Si_bridges": 44, "oxygens_on_one_Si": 8, "O_O_bonds": 0}, "structure_from_the_learned_potentials": {"cell_angstrom": [10.5, 10.5, 29.0], "elements": "Si O O O O O Si O O O O O Si Si O Si O O O Si O O O Si O Si Si Si O O Si Si O Si Si Si O O O Si Si O Si O O Si O O O O O Si O Si O O O O Si O Si O Si O O O O O O O O O O O O O O O Hf Hf O O O O O Hf Hf Hf Hf O O O O O O O Hf O Hf Hf O Hf O Hf Hf O O O O O Hf O O O O O O Hf O O O Hf O O Hf Hf O Hf O O Hf O Hf Hf O Hf O O O O O O Hf Hf O O O O O O O Ge Ge O O O O Ho Ge Ho Ho O O Ge Ho O", "tags": "1101111100111111100001001000011101100010000010000010101010100010111001111112221212212121112122112122222122211121121221121211111222122122111222111111111111111111111111", "positions_angstrom": [[0.182, 0.852, 11.543], [1.629, 5.393, 12.738], [5.498, 1.942, 7.712], [5.775, 7.819, 11.745], [8.233, 2.456, 13.273], [3.756, 7.618, 9.906], [2.527, 6.785, 9.316], [6.496, 0.776, 14.089], [8.62, 5.064, 6.612], [3.021, 6.167, 7.918], [3.703, 1.333, 12.532], [8.858, 3.77, 11.052], [4.942, 8.493, 10.532], [9.428, 3.213, 12.469], [4.534, 8.084, 15.177], [5.853, 6.305, 12.301], [6.961, 5.527, 11.396], [2.45, 4.68, 5.709], [6.457, 4.384, 7.941], [3.416, 8.642, 6.173], [3.221, 0.674, 7.352], [8.318, 5.747, 9.17], [1.993, 8.897, 6.969], [6.089, 3.212, 6.89], [9.82, 4.447, 13.487], [8.752, 9.887, 7.234], [2.376, 6.126, 6.403], [6.188, 8.374, 7.724], [5.011, 3.895, 5.886], [3.982, 1.715, 9.859], [2.888, 5.117, 11.757], [4.206, 2.32, 11.363], [9.232, 0.253, 5.935], [8.442, 5.332, 10.732], [0.043, 5.831, 12.85], [0.744, 7.982, 7.496], [3.233, 3.182, 7.705], [9.786, 8.64, 7.407], [1.15, 7.609, 9.036], [7.53, 5.58, 7.728], [8.826, 3.444, 6.513], [0.48, 1.343, 7.552], [0.002, 1.269, 5.992], [3.533, 9.895, 5.143], [2.282, 5.604, 10.35], [3.462, 3.5, 6.105], [7.404, 2.807, 6.042], [4.726, 8.61, 7.106], [8.807, 0.345, 8.553], [3.287, 2.171, 5.198], [4.306, 5.769, 12.234], [3.953, 1.818, 8.254], [0.228, 2.271, 12.406], [2.821, 0.724, 5.746], [3.247, 3.581, 11.524], [9.991, 2.781, 5.586], [5.784, 2.56, 11.733], [9.069, 2.975, 8.055], [3.669, 9.463, 15.178], [6.768, 6.92, 7.306], [9.789, 1.638, 8.612], [0.836, 6.633, 6.565], [3.083, 10.379, 12.248], [7.237, 9.408, 7.06], [4.15, 9.72, 11.218], [10.444, 1.53, 10.07], [9.685, 6.113, 11.467], [3.229, 7.18, 5.492], [1.272, 0.677, 5.232], [10.401, 7.016, 13.855], [5.324, 5.594, 16.356], [6.018, 8.71, 9.321], [0.244, 5.299, 16.434], [8.831, 5.433, 20.067], [8.842, 1.991, 20.224], [10.027, 5.43, 23.808], [1.97, 5.436, 23.847], [7.538, 3.687, 22.039], [2.329, 1.934, 18.348], [0.822, 0.18, 23.428], [0.905, 0.043, 18.015], [10.065, 3.679, 21.851], [1.972, 8.929, 23.847], [4.552, 0.185, 15.702], [4.772, 5.442, 23.789], [0.881, 0.345, 16.052], [3.403, 8.934, 22.313], [10.218, 3.542, 19.695], [1.75, 5.127, 17.755], [1.276, 7.254, 18.088], [4.774, 1.941, 23.791], [0.921, 8.948, 19.944], [10.064, 7.181, 21.851], [4.813, 7.186, 21.831], [6.525, 6.868, 18.562], [3.589, 8.861, 20.174], [8.655, 5.437, 22.335], [3.47, 0.185, 18.359], [8.655, 1.937, 22.335], [0.823, 7.182, 23.43], [7.54, 7.189, 22.04], [6.063, 0.19, 23.423], [4.772, 8.939, 23.787], [2.351, 8.982, 18.507], [0.824, 3.681, 23.43], [2.284, 0.182, 22.029], [4.812, 3.685, 21.834], [1.622, 0.072, 11.586], [9.97, 1.506, 15.293], [4.064, 5.522, 20.158], [6.065, 3.688, 23.422], [8.862, 3.551, 18.098], [0.801, 3.31, 17.861], [7.212, 5.439, 23.852], [3.588, 1.975, 20.158], [2.287, 3.685, 22.032], [10.028, 8.938, 23.807], [10.145, 0.154, 19.743], [6.07, 1.912, 19.929], [1.974, 1.931, 23.847], [6.122, 9.058, 19.867], [6.065, 7.189, 23.42], [7.88, 5.032, 16.05], [0.86, 5.298, 19.613], [5.009, 7.348, 19.753], [7.848, 5.45, 18.207], [7.366, 9.634, 15.931], [3.404, 1.934, 22.315], [7.215, 1.941, 23.857], [7.537, 0.191, 22.041], [4.772, 3.658, 19.707], [7.212, 8.94, 23.853], [3.403, 5.436, 22.315], [4.974, 0.218, 19.699], [2.284, 7.184, 22.028], [8.655, 8.94, 22.334], [8.934, 8.874, 20.141], [0.888, 1.848, 19.883], [7.121, 2.045, 16.429], [4.811, 0.187, 21.834], [10.032, 1.931, 23.804], [10.063, 0.178, 21.848], [10.292, 7.196, 19.658], [7.47, 1.986, 18.485], [8.768, 0.372, 18.3], [6.421, 6.278, 13.82], [9.545, 10.458, 12.199], [6.134, 0.319, 17.944], [2.256, 1.688, 16.351], [3.335, 3.754, 18.223], [9.106, 7.169, 17.98], [6.265, 0.509, 16.036], [6.464, 2.344, 13.344], [5.82, 3.63, 14.332], [2.612, 6.125, 16.091], [2.35, 9.184, 16.158], [2.988, 9.652, 13.701], [0.558, 7.396, 15.813], [4.148, 6.858, 16.346], [7.618, 8.956, 18.184], [9.619, 3.556, 15.95], [10.203, 9.34, 15.375], [6.418, 4.054, 18.662], [6.418, 5.086, 15.096], [8.731, 10.472, 14.212], [3.994, 7.638, 17.947]]}, "structure_after_r2SCAN": {"cell_angstrom": [10.5, 10.5, 29.0], "elements": "Si O O O O O Si O O O O O Si Si O Si O O O Si O O O Si O Si Si Si O O Si Si O Si Si Si O O O Si Si O Si O O Si O O O O O Si O Si O O O O Si O Si O Si O O O O O O O O O O O O O O O Hf Hf O O O O O Hf Hf Hf Hf O O O O O O O Hf O Hf Hf O Hf O Hf Hf O O O O O Hf O O O O O O Hf O O O Hf O O Hf Hf O Hf O O Hf O Hf Hf O Hf O O O O O O Hf Hf O O O O O O O Ge Ge O O O O Ho Ge Ho Ho O O Ge Ho O", "tags": "1101111100111111100001001000011101100010000010000010101010100010111001111112221212212121112122112122222122211121121221121211111222122122111222111111111111111111111111", "positions_angstrom": [[0.071, 0.906, 11.548], [1.572, 5.385, 12.718], [5.498, 1.942, 7.712], [5.687, 7.885, 11.726], [8.093, 2.57, 13.292], [3.729, 7.618, 9.885], [2.503, 6.786, 9.306], [6.302, 0.872, 14.006], [8.62, 5.064, 6.612], [3.021, 6.167, 7.918], [3.639, 1.353, 12.497], [8.766, 3.805, 11.06], [4.88, 8.541, 10.493], [9.323, 3.271, 12.487], [4.323, 8.147, 15.094], [5.771, 6.369, 12.261], [6.905, 5.599, 11.384], [2.45, 4.68, 5.709], [6.457, 4.384, 7.941], [3.416, 8.642, 6.173], [3.221, 0.674, 7.352], [8.294, 5.769, 9.167], [1.993, 8.897, 6.969], [6.089, 3.212, 6.89], [9.737, 4.515, 13.484], [8.752, 9.887, 7.234], [2.376, 6.126, 6.403], [6.188, 8.374, 7.724], [5.011, 3.895, 5.886], [3.937, 1.71, 9.847], [2.824, 5.123, 11.733], [4.136, 2.346, 11.331], [9.232, 0.253, 5.935], [8.388, 5.37, 10.731], [0.004, 5.867, 12.821], [0.744, 7.982, 7.496], [3.233, 3.182, 7.705], [9.786, 8.64, 7.407], [1.133, 7.615, 9.033], [7.53, 5.58, 7.728], [8.826, 3.444, 6.513], [0.48, 1.343, 7.552], [0.002, 1.269, 5.992], [3.533, 9.895, 5.143], [2.22, 5.614, 10.33], [3.462, 3.5, 6.105], [7.404, 2.807, 6.042], [4.726, 8.61, 7.106], [8.807, 0.345, 8.553], [3.287, 2.171, 5.198], [4.245, 5.787, 12.182], [3.953, 1.818, 8.254], [0.11, 2.312, 12.432], [2.821, 0.724, 5.746], [3.159, 3.586, 11.485], [9.991, 2.781, 5.586], [5.708, 2.618, 11.662], [9.069, 2.975, 8.055], [3.464, 9.526, 15.086], [6.768, 6.92, 7.306], [9.789, 1.638, 8.612], [0.836, 6.633, 6.565], [2.981, 10.424, 12.17], [7.237, 9.408, 7.06], [4.042, 9.76, 11.14], [10.387, 1.596, 10.083], [9.643, 6.14, 11.441], [3.229, 7.18, 5.492], [1.272, 0.677, 5.232], [10.394, 7.099, 13.767], [5.051, 5.652, 16.259], [5.988, 8.735, 9.311], [-0.053, 5.451, 16.361], [8.522, 5.592, 19.941], [8.529, 2.152, 20.095], [9.709, 5.59, 23.671], [1.652, 5.595, 23.71], [7.22, 3.847, 21.902], [2.036, 2.078, 18.216], [0.504, 0.34, 23.291], [0.629, 0.204, 17.864], [9.746, 3.839, 21.714], [1.653, 9.089, 23.71], [4.326, 0.266, 15.589], [4.453, 5.601, 23.652], [0.681, 0.472, 15.896], [3.084, 9.094, 22.176], [9.921, 3.681, 19.58], [1.461, 5.269, 17.655], [1.007, 7.386, 17.995], [4.455, 2.101, 23.654], [0.623, 9.112, 19.801], [9.746, 7.341, 21.714], [4.495, 7.346, 21.694], [6.245, 7.007, 18.455], [3.287, 9.0, 20.036], [8.337, 5.597, 22.198], [3.181, 0.33, 18.231], [8.336, 2.097, 22.198], [0.504, 7.342, 23.293], [7.222, 7.349, 21.903], [5.745, 0.349, 23.286], [4.454, 9.098, 23.65], [2.069, 9.124, 18.376], [0.505, 3.841, 23.293], [1.966, 0.341, 21.892], [4.494, 3.844, 21.697], [1.516, 0.144, 11.538], [9.728, 1.607, 15.228], [3.749, 5.675, 20.018], [5.746, 3.848, 23.285], [8.574, 3.693, 17.989], [0.504, 3.444, 17.743], [6.894, 5.599, 23.715], [3.283, 2.132, 20.02], [1.968, 3.844, 21.895], [9.709, 9.097, 23.67], [9.856, 0.301, 19.605], [5.762, 2.06, 19.809], [1.656, 2.09, 23.71], [5.823, 9.207, 19.742], [5.746, 7.349, 23.282], [7.644, 5.109, 15.962], [0.546, 5.439, 19.502], [4.722, 7.497, 19.628], [7.568, 5.597, 18.083], [7.132, 9.739, 15.869], [3.085, 2.094, 22.178], [6.896, 2.1, 23.72], [7.218, 0.35, 21.904], [4.472, 3.813, 19.574], [6.894, 9.1, 23.716], [3.084, 5.596, 22.178], [4.679, 0.365, 19.568], [1.965, 7.344, 21.891], [8.336, 9.1, 22.196], [8.632, 9.023, 20.007], [0.588, 1.992, 19.768], [6.872, 2.168, 16.307], [4.493, 0.347, 21.697], [9.714, 2.091, 23.666], [9.744, 0.337, 21.711], [9.995, 7.35, 19.531], [7.174, 2.138, 18.373], [8.471, 0.515, 18.19], [6.302, 6.392, 13.79], [9.422, 10.53, 12.203], [5.856, 0.46, 17.832], [2.001, 1.856, 16.22], [3.045, 3.896, 18.094], [8.824, 7.327, 17.855], [6.033, 0.616, 15.937], [6.326, 2.45, 13.295], [5.601, 3.746, 14.206], [2.339, 6.239, 15.999], [2.125, 9.279, 16.049], [2.818, 9.683, 13.601], [0.31, 7.528, 15.744], [3.89, 6.934, 16.253], [7.327, 9.094, 18.092], [9.393, 3.66, 15.9], [9.961, 9.45, 15.291], [6.136, 4.2, 18.554], [6.183, 5.172, 15.024], [8.509, 10.578, 14.175], [3.721, 7.763, 17.825]]}, "notes_on_the_results": {"known_limit": "Where our DFT code holds a lanthanide's 4f shell in the core, it uses pslibrary's PAW files with an added f projector. That projector was set by agreement with VASP, so a repeat in VASP isn't wholly independent. "}, "run_times": ["melt and quench of 2 cells with the learned potential PET-MAD, 64 runs (166 atoms): 2,345 to 5,804 s each on 4 vCPUs (AMD EPYC, Intel Xeon).", "r²SCAN relaxation in our DFT code, 127 runs (166 atoms): 104 to 1,293 s each on 16 vCPUs (AMD EPYC, Intel Xeon).", "HSE06 single point in our DFT code, 4 runs (166 atoms): 643 to 992 s each on 16 vCPUs (AMD EPYC)."]}